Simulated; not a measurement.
{"formula": "FeGe(OH)6", "space_group": "P-1", "property": "the elastic constants, and the bulk, shear and Young's moduli, in a hybrid", "method": {"name": "small strains in a hybrid, starting from the crystal as relaxed in r²SCAN0", "program": "dft", "run_in": "r²SCAN0", "as_run": ["The DFT code strained the relaxed crystal in r²SCAN0. Its stresses aren't corrected for its coarse k-mesh, since we make no such correction for a magnetic insulator."], "by_quantity": ["elastic constant C₁₁, elastic constant C₁₂, elastic constant C₁₃, elastic constant C₃₃, elastic constant C₄₄, elastic constant C₆₆: r²SCAN0; in the model cell's axes, which needn't be the real crystal's"], "in_general": "The crystal is strained slightly along each independent direction, in the hybrid that relaxed it and its own magnetic order. Each cell's atoms are relaxed on a coarse k-mesh, and r²SCAN's change of stress on a fine one corrects for that, except in a magnetic or correlated insulator, or where a strain nearly closes r²SCAN's gap. The moduli are Hill's means at 0 K. The DFT code relaxes the crystal and each strained cell's atoms, and gives the stresses. Our own scripts combine them and fit the constants.", "caveats": ["The real crystal is in P4₂/n, with its H disordered. This is an ordered model of it."]}, "notes": ["The DFT code strained the relaxed crystal in r²SCAN0. Its stresses aren't corrected for its coarse k-mesh, since we make no such correction for a magnetic insulator."], "structure": {"cell": {"a": 7.413, "b": 7.498, "c": 7.516, "alpha": 90.17, "beta": 90.3, "gamma": 90.12}, "sites": [["Fe", "1a", 0, 0, 0], ["Fe", "1e", 0.5, 0.5, 0], ["Fe", "1f", 0.5, 0, 0.5], ["Fe", "1g", 0, 0.5, 0.5], ["Ge", "1b", 0, 0, 0.5], ["Ge", "1c", 0, 0.5, 0], ["Ge", "1d", 0.5, 0, 0], ["Ge", "1h", 0.5, 0.5, 0.5], ["O", "2i", 0.056, 0.427, 0.7693], ["O", "2i", 0.0713, 0.0708, 0.7296], ["O", "2i", 0.0807, 0.7324, 0.9392], ["O", "2i", 0.0844, 0.7678, 0.5503], ["O", "2i", 0.2315, 0.0629, 0.4201], ["O", "2i", 0.2343, 0.4376, 0.075], ["O", "2i", 0.2662, 0.0803, 0.0572], ["O", "2i", 0.2685, 0.4231, 0.4316], ["O", "2i", 0.4151, 0.5533, 0.731], ["O", "2i", 0.4207, 0.9431, 0.7668], ["O", "2i", 0.431, 0.7703, 0.0698], ["O", "2i", 0.4389, 0.7314, 0.4306], ["H", "2i", 0.0627, 0.2969, 0.7605], ["H", "2i", 0.0918, 0.7374, 0.8109], ["H", "2i", 0.1969, 0.0352, 0.7409], ["H", "2i", 0.2083, 0.762, 0.5097], ["H", "2i", 0.2376, 0.0575, 0.2908], ["H", "2i", 0.2391, 0.4415, 0.2049], ["H", "2i", 0.2614, 0.2107, 0.0555], ["H", "2i", 0.2633, 0.2938, 0.4385], ["H", "2i", 0.2916, 0.5115, 0.7351], ["H", "2i", 0.3036, 0.7593, 0.0385], ["H", "2i", 0.4083, 0.8146, 0.7612], ["H", "2i", 0.4362, 0.7366, 0.3016]], "relaxed_in": "r²SCAN0", "starting_structure": "one from the Crystallography Open Database (Ross et al., American Mineralogist, 1988), to which we added H by geometry"}, "values": {"bulk_modulus_in_GPa": 86, "shear_modulus_in_GPa": 54, "Young's_modulus_in_GPa": 135}, "notes_on_the_results": {"notes": ["Elastic constants in GPa (atoms relaxed under strains of about 1%, x along a and y in the plane of a and b): C₁₁ = 170, C₁₂ = 37.9, C₁₃ = 41.5, C₂₂ = 197, C₂₃ = 31.2, C₃₃ = 187, C₄₄ = 41.2, C₅₅ = 48.8, C₆₆ = 44.5, C₁₄ = 0.2, C₁₅ = −1.7, C₁₆ = −5.4, C₂₄ = 9.4, C₂₅ = −0.7, C₂₆ = 3.8, C₃₄ = −8.6, C₃₅ = 2.1, C₃₆ = 2.4, C₄₅ = 0.4, C₄₆ = 0.2, C₅₆ = −0.6.", "A polycrystal, by Hill's mean: bulk modulus 86.1 GPa, shear modulus 54.3 GPa, Young's modulus 135 GPa, Poisson's ratio 0.24."]}, "run_times": {"this_calculation": ["r²SCAN0 relaxation in a fixed cell for the elastic constants, 13 runs (56 atoms, 16 k-points, spin-polarised): from 8.3 min (2 steps) to 18 min (6 steps) on 16 vCPUs (Intel Xeon), summing to 2.5 h."]}}